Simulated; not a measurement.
{"formula": "BiAlO3", "space_group": "Pcca", "property": "band gap under pressure", "method": {"name": "r²SCAN, from cells of slightly less and more volume with the shape and atoms relaxed, at 0 K", "program": "dft", "known_error": "In our tests of r²SCAN on nine mostly stiff crystals without moments, the gap's dE/d ln V was on average 1.0 eV from the measured one and its dE/dP 7 meV per GPa, though a soft crystal's error per GPa can be many times that."}, "notes": ["The slopes leave out spin–orbit coupling, which can change them.", "The remaining notes are on the crystal's structure and ground state.", "With spin–orbit coupling a gap in r²SCAN is usually too narrow, so it needn't be nearer the real one than the gap without."], "caution": "Some of these results are doubtful; see the notes after them.", "structure": {"cell": {"a": 5.335, "b": 5.052, "c": 9.905}, "sites": [["Bi", "4d", 0.25, 0, 0.1094], ["Al", "4e", 0.25, 0.5, 0.3536], ["O", "4c", 0, 0.3842, 0.25], ["O", "8f", 0.1091, 0.2356, 0.9443]], "relaxed_in": "r²SCAN", "starting_structure": "a guess, made by putting other elements into another crystal's structure, and relaxing or resizing it with learned potentials"}, "values": {"gap_slope_with_pressure_meV_per_GPa": -1.0, "gap_slope_with_log_volume_eV": 0.1, "least_direct_gap_slope_with_log_volume_eV": -0.46, "hydrostatic_bulk_modulus_GPa": 94.0}, "ground_state": {"method": "r²SCAN", "program": "dft", "energy_above_hull_meV_per_atom": 46, "band_gap_eV": 2.82, "band_gap_with_spin_orbit_eV": 2.57, "magnetic_order": "none"}, "notes_on_the_results": {"notes": ["With 2% less and more volume (steps of 0.02 in ln V), and the shape and atoms relaxed, the pressure changes by +1.96 and −1.79 GPa, which is a bulk modulus of 94.0 GPa. Each 1% of volume changes a by 0.30%, b by 0.09% and c by 0.60%.", "The r²SCAN gap changes by 0 meV when squeezed and by +3 meV when stretched, so dE/d ln V is 0.10 eV and dE/dP is −1.0 meV per GPa. The two sides differ, so that slope is rough.", "The least direct gap changes by +9 meV when squeezed and by −9 meV when stretched, so its dE/d ln V is −0.46 eV and its dE/dP is 4.9 meV per GPa.", "A slope of under 1 eV in the volume is within the method's error, so even its sign is unsure.", "The remaining notes are on the crystal's structure and ground state.", "Without spin–orbit coupling, a wide gap in r²SCAN of an oxide of Bi is typically within about 10% of the measured edge of absorption."]}, "run_times": {"this_property": ["r²SCAN relaxation in a fixed cell, 6 runs (20 atoms, 144 k-points): from 14 s (2 steps) to 28 s (6 steps) on 16 vCPUs (AMD EPYC), summing to 1.9 min.", "r²SCAN single point with band energies, 3 runs (20 atoms, bands at 23 k-points): from 14 s (36 k-points) to 17 s (48 k-points) on 4 vCPUs (AMD EPYC), summing to 46 s.", "Together these used 34 vCPU-minutes."]}}